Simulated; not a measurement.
{"formula": "BaPd3Sb2", "space_group": "C2/m", "property": "orbital make-up of the electronic states", "method": {"name": "r²SCAN, with Löwdin's projections of the states", "program": "our DFT code", "known_error": "In our tests on 61 crystals, our DFT code and VASP agreed within 0.05 eV on a centre and 1 point on a share nine times in ten, but another choice of orbitals often changes a share by 10 to 60% of itself, and typically moves a centre by 0.1 eV, or by 0.3 for an early metal's d and 0.7 for a metal's p."}, "notes": ["Our DFT code projects the states on free atoms' orbitals, made orthogonal by Löwdin's method, and our own script averages over energy, so counts and shares are approximate.", "A shell's centre is the mean energy of the middle 80% of its filled states, over all its element's atoms, and its marks are the means around their 10% and 90% points. Its count includes its share of the bonds, so a formally empty shell has one too.", "Energies are from the Fermi level, and states are counted down to −12 eV, or −17 for Ba 5p, Sb 5s and Sb 5p. A shell may have gaps between its marks, so its centre is a mean and needn't be a level. Weight in a distant band can pull a mark far out, and the centre too.", "Densities of states are of both spins, and are converged to about 5%, except beside narrow peaks and in dips. Those at the Fermi level are averaged over about 0.1 eV, so beside a steep edge they take in its tail.", "The rest of the states lies in shells that aren't named, such as most elements' outer s, or in no orbital, as between the atoms. Most metals' empty p shells aren't projected on, so their neighbours' counts and shares take in part of that weight.", "The empty d shell of Ba is projected on for the shares, and not for the counts.", "The d shell of Ba is wide enough to take in part of the neighbours' states, so its weight at the Fermi level can be too high.", "These states are calculated without spin–orbit coupling, which would split Ba 5p and Sb 5p."], "structure": {"cell": {"a": 17.491, "b": 4.507, "c": 7.911, "beta": 114.83}, "sites": [["Ba", "4i", 0.1517, 0, 0.0746], ["Pd", "4i", 0.0299, 0, 0.3696], ["Pd", "4i", 0.3092, 0, 0.5437], ["Pd", "4i", 0.4106, 0, 0.3488], ["Sb", "4i", 0.182, 0, 0.6514], ["Sb", "4i", 0.4742, 0, 0.7925]], "relaxed_in": "r²SCAN", "starting_structure": "a calculated one from the Alexandria database"}, "values": {"filled_shells": {"Ba 5p": {"electrons_per_atom": 6.0, "centre_eV": -13.78, "lower_mark_eV": -14.0, "upper_mark_eV": -13.3}, "Pd 4d": {"electrons_per_atom": 9.4, "centre_eV": -2.95, "lower_mark_eV": -4.6, "upper_mark_eV": -1.4}, "Sb 5s": {"electrons_per_atom": 1.6, "centre_eV": -9.76, "lower_mark_eV": -10.8, "upper_mark_eV": -4.4}, "Sb 5p": {"electrons_per_atom": 3.7, "centre_eV": -3.29, "lower_mark_eV": -5.4, "upper_mark_eV": -0.5}}, "states_at_the_fermi_level_per_eV_per_atom": 0.44, "mean_states_per_eV_per_atom_in_ranges_from_the_fermi_level": {"−1.5 to 0 eV": 0.64, "−0.3 to 0 eV": 0.49, "0 to 0.3 eV": 0.47, "0 to 1.5 eV": 0.35}, "shares_at_the_fermi_level_percent": {"Sb 5p": 39, "Pd 4d": 35, "Ba 5d": 15, "Sb 5s": 2, "the rest": 9}, "states_at_the_fermi_level_per_eV_per_atom_of_its_element": {"Ba 5d": 0.39, "Pd 4d": 0.31, "Sb 5s": 0.031, "Sb 5p": 0.52}}, "ground_state": {"method": "r²SCAN", "program": "our DFT code", "energy_above_hull_meV_per_atom": 48, "magnetic_order": "none"}, "notes_on_the_results": {"notes": ["Within 1.5 eV of the Fermi level the density of states, per eV and atom and averaged over about 0.1 eV, is highest (0.81) at −0.85 eV. Within 1.5 eV of the Fermi level it is lowest (0.22) at +1.00 eV."]}, "run_times": {"this_property": ["Our DFT code, r²SCAN single point with density of states, 2 runs (12 atoms, 320 k-points, 2,025-point k-mesh for the density of states): 85 to 98 s each on 16 vCPUs (AMD EPYC).", "Of these, the runs added for the analysis of the shells (methods run: r²SCAN) used 26 vCPU-minutes.", "Of these, the runs added for the analysis of the Fermi level (methods run: r²SCAN) used 23 vCPU-minutes.", "A calculation may also rest on runs that weren't added for it."]}}